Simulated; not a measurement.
{"formula": "Al4Sb3As", "space_group": "P-43m", "property": "surface energy and band edges", "of": {"face": "(1 1 1)", "terminations": ["half a plane of Al, with 3 Al at 0.14 Å beneath it as cut", "half a plane of Al, with Sb3As at 2.51 Å beneath it as cut"]}, "method": {"name": "r²SCAN+rVV10 on a slab", "program": "dft"}, "notes": ["The cut leaves half of one plane on each side, and a face that ends in a whole plane can have very different values.", "The cut breaks 7.1 Al–Sb (2.65 Å) and 0.8 Al–As (2.51 Å) bonds per nm², for the two new faces together.", "The slab's two sides differ, so its energy and stress are their means, and any pair of numbers is in the order of the terminations.", "The slab is bare and stoichiometric. A learned potential (PET-OMat) chose its cut.", "The values leave out spin–orbit coupling.", "The remaining notes are on the crystal's structure and ground state.", "Without spin–orbit coupling, a narrow gap in r²SCAN+rVV10 of a compound of Sb, Te, Hg or Tl can be too wide as well as too narrow.", "With spin–orbit coupling a gap in r²SCAN+rVV10 is usually too narrow, so it needn't be nearer the real one than the gap without."], "caution": "Some of these results are doubtful; see the notes after them.", "structure": {"cell": {"a": 6.035}, "sites": [["Al", "4e", 0.2402, 0.2402, 0.2402], ["Sb", "3c", 0, 0.5, 0.5], ["As", "1a", 0, 0, 0]], "relaxed_in": "r²SCAN+rVV10", "starting_structure": "an ordered model of a disordered alloy, made by putting other elements into a structure from the Materials Project or the Crystallography Open Database and relaxing it with the learned potential PET-OMat", "slab": {"atoms": 80, "thickness_A": 17.4, "surface_cell": {"a": 8.54, "b": 14.78, "gamma": 90.0}}}, "values": {"mean_surface_energy_J_per_m2": null, "ionisation_energy_eV": null, "electron_affinity_eV": null}, "ground_state": {"method": "r²SCAN+rVV10", "program": "dft", "energy_above_hull_meV_per_atom": 25, "magnetic_order": "none"}, "notes_on_the_results": {"notes": ["As cut, the slab has an electric field inside, from a polar cut or from charge that passes between its sides, and it wasn't relaxed. Another termination of this face needn't have one. Such a field tilts a slab's levels, and makes its energy depend on its thickness. So its figures are unreliable, and none is given as a value."], "on_the_method": {"known_error": "None applies, since it gives no value."}}, "run_times": {"this_property": ["The learned potential PET-OMat, first guess at the structure, which DFT may not use (8 atoms): 7 s on 4 vCPUs (Intel Xeon).", "The learned potential PET-OMat, screening and relaxations of candidate slabs, 4 runs (at most 128 atoms): from 58 s (1 face) to 4.9 min (9 faces) on 16 vCPUs (AMD EPYC), summing to 9.0 min.", "r²SCAN+rVV10 single point, 27 runs: from 18 s (32 atoms, 6 k-points, cell with vacuum) to 5.1 min (96 atoms, 27 k-points, cell with vacuum) on 16 vCPUs (AMD EPYC), summing to 37 min.", "r²SCAN+rVV10 single point, 10 runs: from 9 s (8 atoms, 72 k-points) to 39 s (8 atoms, 1,125 k-points) on 4 vCPUs (AMD EPYC), summing to 3.4 min.", "r²SCAN+rVV10 relaxation in a fixed cell, 11 runs (cell with vacuum): from 16 s (24 atoms, 6 k-points, 4 steps) to 4.3 min (96 atoms, 12 k-points, 7 steps) on 16 vCPUs (AMD EPYC), summing to 17 min.", "r²SCAN+rVV10 single point with band energies, 4 runs (cell with vacuum): from 51 s (40 atoms, 20 k-points, bands at 16 k-points) to 3.9 min (96 atoms, 9 k-points, bands at 12 k-points) on 16 vCPUs (AMD EPYC), summing to 7.8 min.", "r²SCAN+rVV10 single point with band energies, 2 runs (8 atoms, bands at 1 k-point): 7 s (5×5×5 k-mesh) and 7 s (32 k-points) on 4 vCPUs (AMD EPYC).", "HSE06 single point with band energies (8 atoms, 5×5×5 k-mesh, bands at 1 k-point): 19 s on 16 vCPUs (AMD EPYC).", "HSE06 single point, 3 runs (6 k-points, cell with vacuum): from 4.0 min (24 atoms) to 30 min (48 atoms) on 16 vCPUs (AMD EPYC), summing to 40 min.", "HSE06 single point, 2 runs (64 atoms, 4 k-points, cell with vacuum): 29 min to 3.1 h each on 32 vCPUs (AMD EPYC).", "Together these used 145 vCPU-hours.", "These runs were for 7 cuts of its faces together."]}}